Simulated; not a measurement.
{"formula": "LaYTe2", "space_group": "R-3m", "property": "relaxed structure and formation energy", "method": {"name": "r²SCAN+rVV10", "program": "dft", "known_error": "On compounds with a large volume per atom in our tests, it missed measured formation enthalpies by 0.06 eV per atom and volumes by 1.7% on average. Its competing phases and elements may have used one too. Put on one zero, their energies agreed within 0.13 meV per atom in nine of ten, but about one magnetic run in fifty ended in another state."}, "notes": ["A learned potential took the relaxation's first steps, and DFT finished it. No distortion of lower symmetry was looked for, except any that an order of spins or orbitals brings, so the crystal may be unstable against one.", "The values with spin–orbit coupling rest on a further run, with no atom moved. All the others leave it out.", "The hull is built from a list of measured and predicted phases of these elements, in the same method. Most of those were relaxed by a learned potential and then loosely by DFT, which in a few left the potential's cell as it was.", "In our tests the cohesive energies of 22 transition metals missed by 0.4 eV per atom on average, and a compound carries its elements' errors in proportion.", "The states at the Fermi level are averaged over about 0.1 eV.", "The formation energy is relative to double hcp La, hcp Y (ferromagnetic in r²SCAN+rVV10, unlike the real metal; the moments lower that metal by about 40 meV per Y atom) and trigonal Te.", "Our list of phases has no other structure of this formula, so none was compared."], "values": {"formation_energy_eV_per_atom": -1.699, "energy_above_hull_meV_per_atom": 11, "cohesive_energy_eV_per_atom": 5.09, "band_gap_eV": 0.0, "states_at_fermi_level_per_eV_per_atom": 0.6, "unenhanced_sommerfeld_coefficient_mJ_per_K2_per_mol_of_atoms": 1.42, "density_g_per_cm3": 6.42, "volume_Å3_per_atom": 31.22, "magnetic_order": "none", "formation_energy_with_spin_orbit_eV_per_atom": -1.691, "band_gap_with_spin_orbit_eV": 0.0, "states_at_fermi_level_with_spin_orbit_per_eV_per_atom": 0.6, "dimensions_of_bonding": 3, "is_polar": false, "nearest_neighbours_Å": {"Y–Te": 3.08, "La–Te": 3.23}, "neighbours": {"La": "6 Te at 3.23 Å [LaTe₆ octahedron, angles 87 to 93°]", "Y": "6 Te at 3.08 Å [YTe₆ octahedron]", "Te": "3 Y at 3.08 Å and 3 La at 3.23 Å"}, "lowest_mixture_of_other_formulas": [{"formula": "LaTe", "space_group": "Fm-3m", "share_of_atoms": 0.5, "formation_energy_eV_per_atom": -1.842, "structure_is_from": "the Materials Project"}, {"formula": "YTe", "space_group": "P6_3/mmc", "share_of_atoms": 0.5, "formation_energy_eV_per_atom": -1.578, "structure_is_by_analogy": true}], "energy_above_that_mixture_meV_per_atom": 11}, "structure": {"cell": {"a": 4.421, "c": 22.134}, "sites": [["La", "3a", 0, 0, 0], ["Y", "3b", 0, 0, 0.5], ["Te", "6c", 0, 0, 0.2443]], "relaxed_in": "r²SCAN+rVV10", "before_relaxation": {"source": "a calculated one from the Alexandria database", "space_group": "R-3m", "cell": {"a": 4.458, "c": 22.04}, "sites": [["La", "3a", 0, 0, 0], ["Y", "3b", 0, 0, 0.5], ["Te", "6c", 0, 0, 0.2446]]}}, "notes_on_the_results": {"notes": ["Through its 6 Te, La shares edges with 6 La and 6 Y, and corners with 6 Y. Through its 6 Te, Y shares edges with 6 La and 6 Y, and corners with 6 La.", "The YTe in the mixture lies 35 meV per atom below a measured form, which is in space group Fm-3m (COD 9008769).", "The relaxed crystal is itself among the listed phases, one from Alexandria.", "No lower state came from starting with parallel or opposed spins."]}, "run_times": {"relaxation_and_ground_state": ["The learned potential PET-MAD, first guess at the structure, which DFT may not use (4 atoms): 12 s on 4 vCPUs (Intel Xeon).", "r²SCAN+rVV10 single point, 6 runs: from 6 s (4 atoms, 256 k-points, light settings) to 14 s (8 atoms, 128 k-points, spin-polarised, light settings) on 4 vCPUs (AMD EPYC), summing to 62 s.", "r²SCAN+rVV10 single point, 2 runs (8 atoms, 128 k-points, spin-polarised, light settings): 10 to 13 s each on 16 vCPUs (AMD EPYC).", "r²SCAN+rVV10 relaxation (4 atoms, 320 k-points, 7 steps): 18 s on 4 vCPUs (AMD EPYC).", "r²SCAN+rVV10 relaxation (4 atoms, 1,728 k-points, 6 steps): 16 s on 16 vCPUs (AMD EPYC).", "r²SCAN+rVV10 single point with band energies (4 atoms, 392 k-points, bands at 180 k-points): 17 s on 4 vCPUs (AMD EPYC).", "r²SCAN+rVV10 single point with density of states (4 atoms, 1,323 k-points): 8 s on 16 vCPUs (AMD EPYC).", "r²SCAN+rVV10+SOC single point with density of states (4 atoms, 1,323 k-points): 13 s on 16 vCPUs (AMD EPYC).", "Together these used 23 vCPU-minutes."]}}